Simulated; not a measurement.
{"formula": "Hf2Rh3Zn2", "space_group": "C2/m", "property": "plasma frequency and Fermi velocity", "method": {"name": "r²SCAN", "program": "The DFT code and BoltzTraP2 26.3.1", "known_error": "In our tests on 28 metals, its plasma frequencies missed the measured ones by 13% in the median and were mostly too high, most of all in the magnets Fe and FeSn, at 1.7 and 2.6 times the measured."}, "notes": ["BoltzTraP2 interpolated the bands from 544 irreducible k-points. The sums over the Fermi surface are at 300 K, without spin–orbit coupling. The plasma frequency is Drude's, unscreened. All electrons are taken to have one mean free path λ, which isn't calculated. Correlations that make electrons heavier are left out."], "structure": {"cell": {"a": 7.814, "b": 4.491, "c": 7.398, "beta": 120.21}, "sites": [["Hf", "4i", 0.2533, 0, 0.8342], ["Rh", "2a", 0, 0, 0], ["Rh", "4i", 0.4589, 0, 0.2619], ["Zn", "4i", 0.1942, 0, 0.4001]], "relaxed_in": "r²SCAN", "starting_structure": "a calculated one from the Alexandria database"}, "values": {"plasma_frequency_eV": 4.03, "rms_fermi_velocity_1e5_m_per_s": 5.32, "resistivity_times_mean_free_path_1e-16_ohm_m2": 17.4, "lowest_plasma_frequency_eV": 3.96, "highest_plasma_frequency_eV": 4.17, "resistivity_times_mean_free_path_along_best_axis_1e-16_ohm_m2": 16.1, "resistivity_times_mean_free_path_along_worst_axis_1e-16_ohm_m2": 19.2}, "ground_state": {"method": "r²SCAN", "program": "dft", "energy_above_hull_meV_per_atom": 72, "magnetic_order": "none"}, "notes_on_the_results": {"notes": ["The plasma frequency is 4.17 eV at 15° from a, 3.98 along b and 3.96 at 15° from the normal to the ab plane, with a root mean square of 4.03. On their own k-mesh, these sums have 0.35 states per eV and atom at the Fermi level.", "The resistivity times λ is 16.1 × 10⁻¹⁶ Ω m² at 10° from c, 17.2 along b and 19.2 at 10° from the normal to the bc plane, with a harmonic mean of 17.4."]}, "run_times": {"this_property": ["r²SCAN single point with band energies, 3 runs (7 atoms, 405 k-points): from 9 s (bands at 184 k-points) to 16 s (bands at 544 k-points) on 16 vCPUs (AMD EPYC), summing to 37 s.", "BoltzTraP2, band interpolation and Boltzmann transport, 2 runs (7 atoms, 3 bands): 6 s (184 irreducible k-points) and 7 s (544 irreducible k-points) on 4 vCPUs (AMD EPYC).", "Together these used 11 vCPU-minutes."]}}